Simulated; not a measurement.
{"formula": "SrFe2As2", "space_group": "I4/mmm", "property": "Raman spectrum", "method": {"name": "harmonic modes at Γ, from force constants by displacements in r²SCAN", "program": "The DFT code, with our own scripts for the modes and their symmetries", "known_error": "In our tests on 8 metals, half of 23 measured Raman lines were met within 2.1%, but three were 13 to 15% off."}, "notes": ["Only a few kinds of bond are examined in naming a mode's motion, so it may also stretch others.", "The lines' areas aren't calculated.", "The magnetic order has less symmetry than the atoms, and the modes are averaged over its domains, so any splitting that it causes is left out.", "Scattering by magnons is left out.", "The k-points can move a metal's low modes far: in our tests a denser mesh raised one by half in one metal, and made a large imaginary one real in another.", "The remaining notes are on the crystal's structure and ground state.", "In square sheets of Fe in tetrahedra, r²SCAN gives moments that are too large, and often a gap. Real crystals with such sheets are mostly metals, with smaller moments or, as in FeSe and LiFeAs, no magnetic order.", "r²SCAN can give a metal moments that are too large, or that the real one lacks, and can choose the wrong order."], "caution": "Some of these results are doubtful; see the notes after them.", "structure": {"cell": {"a": 3.973, "c": 12.663}, "sites": [["Sr", "2a", 0, 0, 0], ["Fe", "4d", 0, 0.5, 0.25], ["As", "4e", 0, 0, 0.3611]], "relaxed_in": "r²SCAN", "starting_structure": "a measured one from the Crystallography Open Database"}, "values": {"lines_allowed_by_symmetry": 4, "strongest_line_cm-1": null, "strongest_line_percent_of_area": null, "strongest_line_efficiency_1e-9_per_cm_per_sr": null, "total_efficiency_1e-9_per_cm_per_sr": null, "lines": [{"frequency_cm-1": 111, "symmetry": "Eg", "kinetic_energy_and_motion": "As 67%, Fe 33%"}, {"frequency_cm-1": 192, "symmetry": "A1g", "kinetic_energy_and_motion": "As 100%"}, {"frequency_cm-1": 203, "symmetry": "B1g", "kinetic_energy_and_motion": "Fe 100%"}, {"frequency_cm-1": 256, "symmetry": "Eg", "kinetic_energy_and_motion": "Fe 67%, As 33%; stretches Fe–As"}], "optical_modes_by_where_symmetry_allows_them": {"Raman": "A1g + B1g + 2Eg", "infrared": "2A2u + 2Eu"}}, "ground_state": {"method": "r²SCAN", "program": "dft", "energy_above_hull_meV_per_atom": 0, "magnetic_order": "antiferromagnetic"}, "notes_on_the_results": {"notes": ["In r²SCAN the crystal has no gap, so any laser would be in resonance.", "A separate calculation of its harmonic spectrum, by frozen waves, found no imaginary mode at its own wavevectors.", "The remaining notes are on the crystal's structure and ground state.", "In its magnetic order, a distortion strains the crystal by up to 2.1%, which is averaged out in the structure that is given."]}, "run_times": {"this_property": ["r²SCAN finite-difference Γ-point phonons with their ground state (10 atoms, 504 k-points, spin-polarised): 18 min on 16 vCPUs (AMD EPYC)."]}}